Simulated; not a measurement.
{"formula": "Ni5S4", "space_group": "I-42m", "property": "band gap", "method": {"name": "HSE06, without phonons or spin–orbit coupling", "program": "dft", "known_error": "In our tests HSE06 and r²SCAN disagreed on which magnets are half-metals, as on Co₂MnSi and Co₂FeSi, and we have no test of one spin's gap against measurement."}, "notes": ["HSE06 exaggerates a metal's splitting of the spins, and can make a half-metal of one that really has no such gap, or no moments.", "The calculation keeps the crystal's symmetry, so it could miss a gap that needs orbitals or charges to order, or atoms to pair."], "caution": "Some of these results are doubtful; see the notes after them.", "values": {"band_gap_eV": 0.0, "gap_of_one_spin_eV": 0.43, "sizes_of_the_largest_moments_within_atomic_spheres_μB": {"Ni": 1.22}}, "structure": {"cell": {"a": 4.998, "c": 10.398}, "sites": [["Ni", "2a", 0, 0, 0], ["Ni", "4c", 0, 0.5, 0], ["Ni", "4e", 0, 0, 0.2347], ["S", "8i", 0.2349, 0.2349, 0.3724]], "relaxed_in": "r²SCAN", "starting_structure": "a calculated one from the Alexandria database"}, "ground_state": {"method": "r²SCAN", "program": "dft", "energy_above_hull_meV_per_atom": 62, "band_gap_eV": 0.0, "magnetic_order": "ferromagnetic", "kind_of_order_is_decided_in_this_method": false}, "notes_on_the_results": {"notes": ["It is a half-metal in HSE06: the minority spin has a gap of 0.43 eV, with the Fermi level about 0.3 eV above the gap's lower edge.", "The moments change markedly in HSE06: one on Ni is 1.22 μB, against 0.08 μB in r²SCAN.", "In r²SCAN it isn't a half-metal.", "HSE06's run for the gap ends with other moments than the ground state's: the net moment per formula unit goes from 1.17 to 2.00 μB, the moment on one Ni goes from 0.07 to 1.22 μB and some moments are opposed to the others.", "The remaining notes are on the crystal's structure and ground state.", "The magnetic order is undecided, since the lowest states are too close to rank with confidence. DFT often gives a metal weak moments that the real one lacks, so this one's may not be real."]}, "run_times": {"this_property": ["HSE06 single point with band energies, 2 runs (9 atoms, 147 k-points, bands at 11 k-points, spin-polarised): 2.0 to 2.4 min each on 16 vCPUs (AMD EPYC).", "PBEsol+U single point, 4 runs (9 atoms, 16 k-points, spin-polarised): 7 to 9 s each on 4 vCPUs (AMD EPYC), summing to 30 s.", "PBEsol+U search for the lowest filling of the orbitals (9 atoms, 16 k-points, spin-polarised, light settings): 16 s on 4 vCPUs (AMD EPYC).", "Together these used 73 vCPU-minutes."]}}